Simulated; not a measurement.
{"formula": "Co3Ga7", "space_group": "Im-3m", "property": "relaxed structure and formation energy", "method": {"name": "r²SCAN", "program": "dft", "known_error": "On magnetic metals in our tests, it missed measured formation enthalpies by 0.08 eV per atom and volumes by 2% on average. Its competing phases and elements may have used any of our builds. Put on one zero, their energies agreed within 0.13 meV per atom in nine of ten, but about one magnetic run in fifty ended in another state."}, "notes": ["A learned potential took the relaxation's first steps, and DFT finished it. No distortion of lower symmetry was looked for, except any that an order of spins or orbitals brings, so the crystal may be unstable against one.", "The hull is built from a list of measured and predicted phases of these elements, in the same method. Most of those were relaxed by a learned potential and then loosely by DFT, which in a few left the potential's cell as it was.", "In our tests the cohesive energies of 22 transition metals missed by 0.4 eV per atom on average, and a compound carries its elements' errors in proportion.", "The states at the Fermi level are averaged over about 0.1 eV.", "A label such as Ga1 counts that element's sites, in the structure's order.", "The formation energy is relative to ferromagnetic fcc Co (lower in r²SCAN than its usual form) and α-Ga.", "Our list of phases has no other structure of this formula, so none was compared.", "r²SCAN puts the magnetic metals Cr, Fe and Co too low in energy beside many of their compounds, so one that has been made can seem unstable, most of all where that element is among its competing phases. In our tests, the formation energies of CoSb, Co₂P, Zr₂Co, HfCo₂, FeGe, FeSi and Cr₃Si lay about 0.1 to 0.2 eV per atom above measured ones, but those of Pt's alloys with Cr or Fe (CrPt₃, FePt, FePt₃ and Fe₃Pt) lay about as far below.", "r²SCAN can give a metal moments that are too large, or that the real one lacks, and can choose the wrong order."], "caution": "Some of these results are doubtful; see the notes after them.", "structure": {"cell": {"a": 8.374}, "sites": [["Co", "12e", 0.3558, 0, 0], ["Ga", "12d", 0.25, 0, 0.5], ["Ga", "16f", 0.1582, 0.1582, 0.1582]], "relaxed_in": "r²SCAN", "before_relaxation": {"source": "a calculated one from the Alexandria database", "space_group": "Im-3m", "cell": {"a": 8.44}, "sites": [["Co", "12e", 0.3513, 0, 0], ["Ga", "12d", 0.25, 0, 0.5], ["Ga", "16f", 0.1578, 0.1578, 0.1578]]}}, "values": {"formation_energy_eV_per_atom": -0.092, "energy_above_hull_meV_per_atom": 105, "cohesive_energy_eV_per_atom": 3.5, "band_gap_eV": 0.0, "states_at_fermi_level_per_eV_per_atom": 0.43, "unenhanced_sommerfeld_coefficient_mJ_per_K2_per_mol_of_atoms": 1.01, "density_g_per_cm3": 7.52, "volume_Å3_per_atom": 14.68, "magnetic_order": "antiferromagnetic", "kind_of_order_is_decided_in_this_method": true, "net_moment_μB_per_formula_unit": 0.0, "dimensions_of_bonding": 3, "is_polar": false, "nearest_neighbours_Å": {"Co–Co": 2.42, "Co–Ga": 2.42}, "neighbours": {"Co": "1 Co at 2.42 Å and 8 Ga (4 at 2.42 and 4 at 2.50 Å)", "Ga1": "4 Co at 2.42 Å and 12 Ga (4 at 2.96 and 8 at 3.25 Å)", "Ga2": "3 Co at 2.50 Å and 10 Ga (3 at 2.65, 1 at 2.66 and 6 at 3.25 Å)"}, "lowest_mixture_of_other_formulas": [{"formula": "CoGa2", "space_group": "P4/mmm", "share_of_atoms": 0.6, "formation_energy_eV_per_atom": -0.204, "structure_is_by_analogy": true}, {"formula": "CoGa3", "space_group": "P4_2/mnm", "share_of_atoms": 0.4, "formation_energy_eV_per_atom": -0.187, "structure_is_from": "the Materials Project"}], "energy_above_that_mixture_meV_per_atom": 105}, "notes_on_the_results": {"notes": ["The relaxed crystal is itself among the listed phases, one built by analogy with a form of Ni₃Ga₇.", "In its magnetic order, a distortion strains the crystal by up to 0.3% and shifts atoms by up to 0.04 Å, which is averaged out in the structure that is given."]}, "run_times": {"relaxation_and_ground_state": ["The learned potential PET-OMat, first guess at the structure, which DFT may not use (20 atoms): 8 s on 4 vCPUs (AMD EPYC).", "r²SCAN single point, 3 runs (20 atoms): from 18 s (32 k-points, spin-polarised) to 39 s (8×8×8 k-mesh) on 4 vCPUs (Intel Xeon), summing to 75 s.", "r²SCAN relaxation, 2 runs (20 atoms, 5×5×5 k-mesh, spin-polarised): 30 s (6 steps) and 58 s (7 steps) on 4 vCPUs.", "r²SCAN single point, 12 runs: from 14 s (20 atoms, 6×6×6 k-mesh, spin-polarised, light settings) to 91 s (40 atoms, 256 k-points, spin-polarised) on 16 vCPUs (AMD EPYC), summing to 6.8 min.", "r²SCAN single point, 2 runs (20 atoms): 15 s (6×6×6 k-mesh, light settings) and 24 s (32 k-points, spin-polarised) on 4 vCPUs (AMD EPYC).", "r²SCAN relaxation, 4 runs (spin-polarised): from 13 s (20 atoms, 5×5×5 k-mesh, 4 steps) to 91 s (40 atoms, 5×5×5 k-mesh, 11 steps) on 16 vCPUs (AMD EPYC), summing to 2.4 min.", "r²SCAN single point with band energies (40 atoms, 256 k-points, bands at 61 k-points, spin-polarised): 2.5 min on 16 vCPUs (AMD EPYC).", "Together these used 3.3 vCPU-hours."]}}